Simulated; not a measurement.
{"formula": "BaAgRhF6", "space_group": "P312", "property": "Seebeck coefficient against doping and temperature", "of": {"carriers": "holes"}, "method": {"name": "Boltzmann equation at a constant relaxation time, on r²SCAN's bands with spin–orbit coupling", "program": "The DFT code and BoltzTraP2 26.3.1", "known_error": "In our only tests with gaps over 1 eV in r²SCAN, on three oxides and TiCoSb, whose gaps reach 2.2 eV, it fell short of all 14 measured coefficients, typically by a third."}, "notes": ["BoltzTraP2 interpolated the bands from 44 k-points that symmetry leaves distinct, and misses further points near the edges by about 1 meV.", "Each mass is that of one parabolic band with as many holes and the same conductivity or Seebeck coefficient.", "The values without an axis are for grains of all orientations side by side.", "While one sign of carrier conducts, the coefficient depends on how the relaxation time changes with energy, and not on its length. The second set of values has scattering in proportion to the density of states, which in doped crystals missed measurements by more, nearly always falling short, and sometimes had the wrong sign.", "Doping only moves the Fermi level in the static crystal's bands, which is crude at 10²¹ per cm³. Phonon drag and polarons are left out, and whether the crystal can be so doped or so heated isn't calculated.", "The remaining notes are on the crystal's structure and ground state.", "r²SCAN puts Cu's and Ag's filled d levels too high, so such a compound's gap is typically 1 to 2 eV too narrow, and can close."], "caution": "Some of these results are doubtful; see the notes after them.", "structure": {"cell": {"a": 5.883, "c": 5.257}, "sites": [["Ag", "1a", 0, 0, 0], ["Ba", "1d", "1/3", "2/3", 0.5], ["Rh", "1e", "2/3", "1/3", 0], ["F", "6l", 0.389, 0.0548, 0.7859]], "relaxed_in": "r²SCAN", "starting_structure": "a calculated one from the Alexandria database"}, "values": {"net_doping_per_cm3": [1e+18, 1e+19, 1e+20, 1e+21], "seebeck_coefficient_microvolt_per_K": {"300 K": [832, 633, 434, 233], "600 K": [858, 660, 461, 261], "900 K": [889, 691, 492, 293]}, "seebeck_coefficient_with_scattering_by_density_of_states_microvolt_per_K": {"300 K": [841, 643, 444, 246], "600 K": [877, 679, 480, 280], "900 K": [918, 719, 521, 323]}, "seebeck_coefficient_by_axis_microvolt_per_K": {"a": {"300 K": [832, 634, 435, 233], "600 K": [856, 658, 459, 258], "900 K": [888, 690, 492, 293]}, "c": {"300 K": [828, 630, 431, 232], "600 K": [873, 674, 476, 277], "900 K": [894, 696, 497, 298]}}, "conductivity_over_relaxation_time_1e18_per_ohm_m_s": {"300 K": [0.00035, 0.0035, 0.035, 0.34], "600 K": [0.00022, 0.0022, 0.022, 0.21], "900 K": [0.00016, 0.0016, 0.016, 0.16]}, "conductivity_over_relaxation_time_by_axis_1e18_per_ohm_m_s": {"a": {"300 K": [0.00046, 0.0046, 0.046, 0.44], "600 K": [0.00029, 0.0029, 0.029, 0.27], "900 K": [0.00021, 0.0021, 0.021, 0.2]}, "c": {"300 K": [0.00013, 0.0013, 0.013, 0.12], "600 K": [8.7e-05, 0.00087, 0.0087, 0.084], "900 K": [6.8e-05, 0.00068, 0.0068, 0.066]}}, "fermi_level_below_the_valence_band_top_eV": {"300 K": [-0.21, -0.15, -0.09, -0.03], "600 K": [-0.46, -0.34, -0.22, -0.1], "900 K": [-0.71, -0.54, -0.36, -0.17]}, "conductivity_mass_in_electron_masses": {"300 K": [80, 80, 80, 84], "600 K": [130, 130, 130, 130], "900 K": [170, 170, 170, 180]}, "seebeck_mass_in_electron_masses": {"300 K": [14, 14, 14, 13], "600 K": [8.4, 8.4, 8.4, 8.0], "900 K": [7.1, 7.1, 7.1, 6.9]}, "highest_power_factor_over_relaxation_time_1e10_W_per_m_K2_s": {"300 K": 1.8, "600 K": 1.4, "900 K": 1.4}, "doping_at_that_power_factor_per_cm3": {"300 K": 1e+21, "600 K": 1e+21, "900 K": 1e+21}, "seebeck_coefficient_at_that_power_factor_microvolt_per_K": {"300 K": 233, "600 K": 261, "900 K": 293}, "gap_of_these_bands_eV": 2.52}, "ground_state": {"method": "r²SCAN", "program": "dft", "energy_above_hull_meV_per_atom": 59, "magnetic_order": "none"}, "notes_on_the_results": {"notes": ["The holes are so heavy that they may hop rather than move in bands, which the calculation assumes.", "The bands have a gap of 2.52 eV, against a gap of 2.59 eV without spin–orbit coupling.", "Within 0.3 eV of their top, the valence bands have maxima at L (one valley, in one spin–orbit branch), at M (one valley, in one spin–orbit branch, 0.03 eV lower), at a point near k = (0.67, −0.33, 0.06) (2 valleys, in one spin–orbit branch, 0.11 eV lower), at a point near k = (0.67, −0.33, 0.22) (2 valleys, in one spin–orbit branch, 0.13 eV lower) and further off at other points. Here k is in the reciprocal axes of the conventional cell. Valleys with a barrier of under 15 meV between them count as one. Where the coupling parts the spins, a valley that is named for a point may lie beside it.", "The highest power factor is sought among the dopings of 10¹⁷ to 10²¹ per cm³ that give the coefficient the carriers' own sign, and leave the Fermi level within 0.5 eV of the gap. At 300, 600 and 900 K it is still rising at one of those limits."]}, "run_times": {"this_property": ["r²SCAN+SOC single point with band energies, 2 runs (9 atoms, 80 k-points): 10 s (bands at 44 k-points) and 19 s (bands at 36 k-points) on 16 vCPUs.", "BoltzTraP2, band interpolation and Boltzmann transport (9 atoms, 18 bands, 44 irreducible k-points): 13 s on 4 vCPUs (AMD EPYC).", "BoltzTraP2, band interpolation and search for valleys (9 atoms, 18 bands, 44 irreducible k-points): 5 s on 4 vCPUs (AMD EPYC).", "Together these used 8.9 vCPU-minutes."]}}